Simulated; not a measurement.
{"formula": "Sr3TeO6", "space_group": "P2_1/c", "property": "elastic stiffness", "method": {"name": "r²SCAN, from the stresses under strains of about 1% with the atoms relaxed, at 0 K", "program": "dft", "known_error": "In our tests of r²SCAN on semiconductors and insulators without moments, the bulk modulus was typically 6% from the measured one (167 crystals), and the shear modulus 4%, mostly too high (57)."}, "notes": ["The constants are the independent ones, in Voigt's notation, with x along a and y in the plane of a and b.", "The first three moduli are a polycrystal's, as Hill's means of Reuss's and Voigt's bounds, and they give the sound speeds and the Debye temperature. The hydrostatic bulk modulus is a single crystal's, in the limit of zero pressure. The minimum conductivity is Cahill's estimate of what vibrations alone would carry in the same solid fully disordered, at high temperature, and isn't the crystal's.", "An elastically stable crystal can still have unstable vibrations.", "The values leave out spin–orbit coupling.", "The remaining notes are on the crystal's structure and ground state.", "The gap in r²SCAN is typically 20 to 30% too narrow, by our tests."], "caution": "The crystal's structure or ground state is in some doubt; see the notes after the results.", "structure": {"cell": {"a": 5.866, "b": 6.054, "c": 10.222, "beta": 124.85}, "sites": [["Sr", "2a", 0, 0, 0], ["Sr", "4e", 0.2605, 0.047, 0.7476], ["Te", "2d", 0.5, 0, 0.5], ["O", "4e", 0.185, 0.0423, 0.2816], ["O", "4e", 0.2768, 0.6779, 0.0433], ["O", "4e", 0.3895, 0.2374, 0.0602]], "relaxed_in": "r²SCAN", "starting_structure": "a calculated one from the Materials Project"}, "values": {"bulk_modulus_GPa": 113, "shear_modulus_GPa": 54.0, "young_modulus_GPa": 140, "poisson_ratio": 0.29, "elastically_stable": true, "elastic_constants_GPa": {"C11": 178, "C12": 97.4, "C13": 67.4, "C22": 182, "C23": 61.1, "C33": 201, "C44": 55.8, "C55": 47.7, "C66": 66.2, "C15": -1.4, "C25": 14.9, "C35": -17.3, "C46": 9.5}, "density_g_per_cm3": 5.42, "hydrostatic_bulk_modulus_GPa": 113, "bulk_modulus_bounds_GPa": [113, 113], "shear_modulus_bounds_GPa": [51.6, 56.3], "universal_anisotropy_index": 0.46, "bulk_over_shear_modulus": 2.09, "young_moduli_along_x_y_z_GPa": [119, 119, 163], "linear_compressibilities_along_x_y_z_per_TPa": [2.84, 2.87, 3.18], "longitudinal_sound_speed_km_per_s": 5.83, "transverse_sound_speed_km_per_s": 3.15, "mean_sound_speed_km_per_s": 3.52, "debye_temperature_K": 426, "minimum_lattice_thermal_conductivity_W_per_m_K": 1.1}, "ground_state": {"method": "r²SCAN", "program": "dft", "energy_above_hull_meV_per_atom": 6, "magnetic_order": "none"}, "notes_on_the_results": {"notes": ["The remaining notes are on the crystal's structure and ground state.", "The crystal lies 6 meV per atom above another structure of this formula, a measured one (COD 8104520) in space group P-1."]}, "run_times": {"this_property": ["r²SCAN relaxation in a fixed cell for the elastic constants, 8 runs (20 atoms, 72 k-points): from 8 s (4 steps) to 24 s (5 steps) on 16 vCPUs, summing to 2.5 min.", "r²SCAN relaxation in a fixed cell for the elastic constants (20 atoms, 72 k-points, 1 step): 17 s on 4 vCPUs (Intel Xeon 6975P-C).", "Together these used 42 vCPU-minutes."]}}